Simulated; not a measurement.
{"formula": "Ti3TaNb", "space_group": "C2/m", "property": "plasma frequency and Fermi velocity", "method": {"name": "r²SCAN", "program": "The DFT code and BoltzTraP2 26.3.1", "known_error": "In our tests on 28 metals, its plasma frequencies missed the measured ones by 13% in the median and were mostly too high, most of all in the magnets Fe and FeSn, at 1.7 and 2.6 times the measured."}, "notes": ["BoltzTraP2 interpolated the bands from 9698 irreducible k-points. The sums over the Fermi surface are at 300 K, without spin–orbit coupling. The plasma frequency is Drude's, unscreened. All electrons are taken to have one mean free path λ, which isn't calculated. Correlations that make electrons heavier are left out.", "These are the figures of the magnetic order that is given, and can change much with that order."], "caution": "The crystal's structure or ground state is in some doubt; see the notes after the results.", "values": {"plasma_frequency_eV": 3.74, "rms_fermi_velocity_1e5_m_per_s": 2.82, "resistivity_times_mean_free_path_1e-16_ohm_m2": 10.4, "lowest_plasma_frequency_eV": 2.69, "highest_plasma_frequency_eV": 4.29, "resistivity_times_mean_free_path_along_best_axis_1e-16_ohm_m2": 7.89, "resistivity_times_mean_free_path_along_worst_axis_1e-16_ohm_m2": 20.6}, "structure": {"cell": {"a": 16.877, "b": 3.357, "c": 6.441, "beta": 105.06}, "sites": [["Ti", "4i", 0.007, 0, 0.2287], ["Ti", "4i", 0.2063, 0, 0.8347], ["Ti", "4i", 0.4075, 0, 0.4419], ["Ta", "4i", 0.1945, 0, 0.359], ["Nb", "4i", 0.3947, 0, 0.9658]], "relaxed_in": "r²SCAN", "starting_structure": "a calculated one from the Alexandria database"}, "ground_state": {"method": "r²SCAN", "program": "dft", "energy_above_hull_meV_per_atom": 70, "magnetic_order": "antiferromagnetic", "kind_of_order_is_decided_in_this_method": false}, "notes_on_the_results": {"notes": ["The plasma frequency is 4.29 eV along b, 4.05 at 2° from c and 2.69 at 2° from the normal to the bc plane, with a root mean square of 3.74. On their own k-mesh, these sums have 1.19 states per eV and atom at the Fermi level.", "The resistivity times λ is 7.89 × 10⁻¹⁶ Ω m² along b, 8.83 at 2° from c and 20.6 at 2° from the normal to the bc plane, with a harmonic mean of 10.4.", "The remaining notes are on the crystal's structure and ground state.", "The magnetic order is undecided, since the lowest states are too close to rank with confidence. Only some starts reach its moments, and DFT often gives such a metal moments that the real one lacks, so this one's may not be real."]}, "run_times": {"this_property": ["r²SCAN single point with band energies, 49 runs (20 atoms, 288 k-points, spin-polarised): from 70 s (bands at 65 k-points) to 3.2 min (bands at 373 k-points) on 16 vCPUs (AMD EPYC), summing to 2.0 h.", "BoltzTraP2, band interpolation and Boltzmann transport, 4 runs (20 atoms): from 5 s (48 bands, 65 irreducible k-points) to 17 s (52 bands, 1,229 irreducible k-points) on 4 vCPUs (AMD EPYC), summing to 36 s.", "BoltzTraP2, band interpolation and Boltzmann transport, 2 runs (20 atoms, 52 bands): 63 s (3,472 irreducible k-points) and 7.6 min (9,698 irreducible k-points) on 32 vCPUs (AMD EPYC).", "Together these used 36 vCPU-hours."]}}